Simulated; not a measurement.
{"formula": "W3IrB3", "space_group": "Cmcm", "property": "electric field gradients and quadrupole couplings", "method": {"name": "r²SCAN", "program": "dft", "known_error": "These runs use's own PAW data, which differ from the ground state's."}, "notes": ["The gradients are for atoms at rest. Vzz is the tensor's principal value of largest size. A coupling is the size of eQVzz/h, for the isotope's tabulated quadrupole moment Q (Stone, IAEA, INDC(NDS)-0833, 2021). A site's number counts its element's sites in the structure's order.", "Spin–orbit coupling is left out, which can move the gradients at and beside W and Ir. In our tests it moved some heavy elements' by next to nothing, and Bi's in Bi₂Se₃ by over half.", "We haven't compared a gradient at W1 and W2 with measurement, so the known error doesn't cover it."], "structure": {"cell": {"a": 3.209, "b": 8.648, "c": 11.154}, "sites": [["W", "4c", 0, 0.0006, 0.25], ["W", "8f", 0, 0.2845, 0.6154], ["Ir", "4a", 0, 0, 0], ["B", "4c", 0, 0.2927, 0.25], ["B", "8f", 0, 0.4085, 0.1119]], "relaxed_in": "r²SCAN", "starting_structure": "a guess, made by putting other elements into another crystal's structure, and relaxing or resizing it with learned potentials"}, "values": {"sites": {"W1": {"Vzz_1e21_V_per_m2": -7.23, "asymmetry": 0.25}, "W2": {"Vzz_1e21_V_per_m2": 7.51, "asymmetry": 0.4}, "Ir": {"Vzz_1e21_V_per_m2": 2.63, "asymmetry": 0.76, "Vzz_axis": "along a", "isotope": "191Ir", "quadrupole_coupling_size_MHz": 51.8, "highest_NQR_line_MHz": 28.3}, "B1": {"Vzz_1e21_V_per_m2": 0.37, "asymmetry": 0.53, "isotope": "11B", "quadrupole_coupling_size_MHz": 0.362, "highest_NQR_line_MHz": 0.19}, "B2": {"Vzz_1e21_V_per_m2": -0.51, "asymmetry": 0.4, "isotope": "11B", "quadrupole_coupling_size_MHz": 0.505, "highest_NQR_line_MHz": 0.259}}}, "ground_state": {"method": "r²SCAN", "program": "dft", "energy_above_hull_meV_per_atom": 55, "magnetic_order": "none"}, "notes_on_the_results": {"notes": ["By Löwdin's projections in the DFT code, Ir's d orbitals hold 7.83 electrons, and dxy + dx²−y² − (dxz + dyz)/2 − dz² is −0.09, with z along the axis of Vzz. These counts move charge from anions to cations, so they compare only between sites with like neighbours, and to about 0.03 electron. A positive imbalance makes Vzz more positive, but uneven p orbitals, which aren't counted, often outweigh it.", "The gradient at Ir is less sure than the known error says.", "At W1, W2, B1 and B2, a coarser mesh of k-points may change the gradient by up to a quarter, or by 0.04 × 10²¹ V/m² where it is small."]}, "run_times": {"this_property": ["r²SCAN single point with electric field gradients (14 atoms, 1,200 k-points): 70 s on 4 vCPUs (Intel Xeon).", "r²SCAN single point with electric field gradients on a coarser k-mesh as a check (14 atoms, 576 k-points): 56 s on 4 vCPUs (Intel Xeon).", "r²SCAN single point (14 atoms, 576 k-points): 13 s on 16 vCPUs (AMD EPYC).", "Together these used 12 vCPU-minutes."]}}